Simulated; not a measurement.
{"formula": "LuO(OH)", "space_group": "P2_1/m", "property": "spin–orbit splittings at the band edges", "method": {"name": "r²SCAN with spin–orbit coupling", "program": "dft", "known_error": "In our tests on 11 semiconductors with no atom heavier than tellurium, r²SCAN's split-off energies were typically 5% under the measured ones (in Carrier and Wei, arXiv:cond-mat/0403409), while its gaps are usually too narrow, and its spin splittings have had only one test against measurement (Sakano et al., arXiv:1205.3005)."}, "notes": ["The bands, and so the gap, were made self-consistent with spin–orbit coupling, with no atom moved.", "The crystal has an inversion, which with time reversal keeps every level twofold, so no band's spins are split.", "r²SCAN puts lutetium's filled 4f level too high, so it may form the valence top here or mix into it, where a real crystal's doesn't.", "The remaining notes are on the crystal's structure and ground state.", "The gap in r²SCAN is typically 20 to 30% too narrow, by our tests."], "values": {"r²SCAN_gap_without_the_coupling_eV": 4.43, "r²SCAN_gap_with_the_coupling_eV": 4.34, "valence_top_at": "Γ", "conduction_bottom_at": "Γ", "valence_spin_splitting_meV": 0, "valence_spin_splitting_coefficient_α_eV_Å": 0, "conduction_spin_splitting_meV": 0, "conduction_spin_splitting_coefficient_α_eV_Å": 0}, "structure": {"cell": {"a": 4.247, "b": 3.54, "c": 5.83, "beta": 109.42}, "sites": [["Lu", "2e", 0.1665, 0.25, 0.3118], ["O", "2e", 0.7321, 0.25, 0.4459], ["O", "2e", 0.7507, 0.25, 0.938], ["H", "2e", 0.5174, 0.25, 0.9206]], "relaxed_in": "r²SCAN", "starting_structure": "a calculated one from the Open Quantum Materials Database"}, "ground_state": {"method": "r²SCAN", "program": "dft", "energy_above_hull_meV_per_atom": 0, "magnetic_order": "none"}, "notes_on_the_results": {"notes": ["Without the coupling, neither edge is a threefold level that lies clear of the other bands, so no split-off energy is given."]}, "run_times": {"this_property": ["r²SCAN+SOC single point with band energies (8 atoms, 120 k-points, with a search for the band edges over many further k-points): 8 s on 16 vCPUs (Intel Xeon)."]}}